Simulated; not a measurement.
{"formula": "Zr2CuZn16", "space_group": "R3m", "property": "relaxed structure and formation energy", "method": {"name": "r²SCAN", "program": "dft", "known_error": "On alloys and other crystals with few anions or none in our tests, it missed measured formation enthalpies by 0.05 eV per atom and volumes by 1.5% on average. Its competing phases and elements may have used any of our builds. Put on one zero, their energies agreed within 0.13 meV per atom in nine of ten, but about one magnetic run in fifty ended in another state."}, "notes": ["A learned potential took the relaxation's first steps, and DFT finished it. No distortion of lower symmetry was looked for, except any that an order of spins or orbitals brings, so the crystal may be unstable against one.", "The hull is built from a list of measured and predicted phases of these elements, in the same method. Most of those were relaxed by a learned potential and then loosely by DFT, which in a few left the potential's cell as it was.", "In our tests the cohesive energies of 22 transition metals missed by 0.4 eV per atom on average, and a compound carries its elements' errors in proportion.", "The states at the Fermi level are averaged over about 0.1 eV.", "A label such as Zr1 counts that element's sites, in the structure's order.", "The formation energy is relative to ω-Zr (lower in r²SCAN than its usual form), fcc Cu and hcp Zn.", "Our list of phases has no other structure of this formula, so none was compared."], "structure": {"cell": {"a": 8.667, "c": 12.739}, "sites": [["Zr", "3a", 0, 0, 0], ["Zr", "3a", 0, 0, 0.3335], ["Cu", "3a", 0, 0, 0.5658], ["Zn", "3a", 0, 0, 0.7661], ["Zn", "9b", 0.1625, 0.8375, 0.1499], ["Zn", "9b", 0.1638, 0.8362, 0.499], ["Zn", "9b", 0.1723, 0.8277, 0.8489], ["Zn", "18c", 0, 0.2978, 0.6655]], "relaxed_in": "r²SCAN", "before_relaxation": {"source": "a calculated one from the Alexandria database", "space_group": "R3m", "cell": {"a": 8.785, "c": 12.96}, "sites": [["Zr", "3a", 0, 0, 0], ["Zr", "3a", 0, 0, 0.3356], ["Cu", "3a", 0, 0, 0.5664], ["Zn", "3a", 0, 0, 0.7674], ["Zn", "9b", 0.1624, 0.8376, 0.1501], ["Zn", "9b", 0.1637, 0.8363, 0.5001], ["Zn", "9b", 0.1729, 0.8271, 0.8505], ["Zn", "18c", 0, 0.2991, 0.6665]]}}, "values": {"formation_energy_eV_per_atom": -0.192, "energy_above_hull_meV_per_atom": 9, "cohesive_energy_eV_per_atom": 2.24, "band_gap_eV": 0.0, "states_at_fermi_level_per_eV_per_atom": 0.21, "unenhanced_sommerfeld_coefficient_mJ_per_K2_per_mol_of_atoms": 0.5, "density_g_per_cm3": 7.77, "volume_Å3_per_atom": 14.54, "magnetic_order": "none", "dimensions_of_bonding": 3, "is_polar": true, "nearest_neighbours_Å": {"Zn–Zn": 2.46, "Cu–Zn": 2.55, "Zr–Cu": 2.96, "Zr–Zn": 2.98}, "neighbours": {"Zr1": "19 Zn at 2.98 to 3.35 Å", "Zr2": "1 Cu at 2.96 Å and 18 Zn at 3.05 to 3.38 Å", "Cu": "13 Zn at 2.55 to 2.88 Å and 1 Zr at 2.96 Å", "Zn1": "1 Cu at 2.55 Å, 12 Zn (3 at 2.68, 3 at 2.79 and 6 at 2.88 Å) and 1 Zr at 2.98 Å", "Zn2": "8 Zn at 2.46 to 2.68 Å, 1 Cu at 2.77 Å and 3 Zr (1 at 3.10, 1 at 3.20 and 1 at 3.38 Å)", "Zn3": "9 Zn at 2.49 to 2.68 Å, 1 Cu at 2.60 Å and 2 Zr at 3.24 and 3.32 Å [icosahedron]", "Zn4": "9 Zn at 2.46 to 2.79 Å and 3 Zr (1 at 3.09, 1 at 3.22 and 1 at 3.35 Å)", "Zn5": "9 Zn at 2.49 to 2.88 Å, 1 Cu at 2.88 Å and 2 Zr at 3.05 Å"}, "lowest_mixture_of_other_formulas": [{"formula": "Zr5Zn39", "space_group": "C2/m", "share_of_atoms": 0.772, "formation_energy_eV_per_atom": -0.203, "structure_is_from": "the Materials Project"}, {"formula": "ZrCu3Zn9", "space_group": "C2/m", "share_of_atoms": 0.228, "formation_energy_eV_per_atom": -0.195, "structure_is_by_analogy": true}], "energy_above_that_mixture_meV_per_atom": 9}, "notes_on_the_results": {"notes": ["The relaxed crystal is itself among the listed phases, one from Alexandria.", "No lower state came from starting with parallel or opposed spins."]}, "run_times": {"relaxation_and_ground_state": ["The learned potential PET-MAD, first guess at the structure, which DFT may not use (19 atoms): 14 s on 4 vCPUs (AMD EPYC).", "r²SCAN single point, 7 runs (19 atoms): from 28 s (128 k-points, light settings) to 79 s (112 k-points, spin-polarised, light settings) on 4 vCPUs (Intel Xeon), summing to 6.2 min.", "r²SCAN single point, 5 runs: from 19 s (19 atoms, 400 k-points) to 76 s (38 atoms, 64 k-points, spin-polarised, light settings) on 16 vCPUs (Intel Xeon), summing to 4.2 min.", "r²SCAN relaxation (19 atoms, 175 k-points, 4 steps): 28 s on 16 vCPUs (Intel Xeon).", "r²SCAN single point with band energies (19 atoms, 175 k-points, bands at 98 k-points): 19 s on 16 vCPUs (AMD EPYC).", "Together these used 1.8 vCPU-hours."]}}